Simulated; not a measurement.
{"formula": "Cs3Dy3PaS8", "space_group": "R-3m", "property": "relaxed structure and formation energy", "method": {"name": "r²SCAN+rVV10", "program": "our DFT code", "known_error": "On compounds of Pa to Cm in our tests, with or without rVV10, it missed over 50 measured formation enthalpies by 0.07 to 0.08 eV per atom and 147 volumes by 2.2% on average. Its competing phases and elements may have used any of our builds. Put on one zero, their energies agreed within 0.13 meV per atom in nine of ten, but about one magnetic run in fifty ended in another state."}, "notes": ["A learned potential took the relaxation's first steps, and DFT finished it. No distortion of lower symmetry was looked for, except any that an order of spins or orbitals brings, so the crystal may be unstable against one.", "The values with spin–orbit coupling rest on a further run, with no atom moved and the spins started along c. All the others leave it out. With Pa to Cm we haven't tested the coupling's effect on the formation energy against measurement, and it can differ much between functionals and between programs.", "The hull is built from a list of measured and predicted phases of these elements, in the same method. Most of those were relaxed by a learned potential and then loosely by DFT, which in a few left the potential's cell as it was.", "A label such as S1 counts that element's sites, in the structure's order.", "Our list of phases has no other structure of this formula, so none was compared.", "Few compounds of Pa have been made, so a missing competing phase is likelier than usual.", "Dy is calculated as trivalent, with its 4f electrons held in the core, so their moment and levels are left out. Its PAW file is pslibrary's, regenerated with an added f projector that was set by agreement with VASP.", "Holding 4f in the core leaves false steps in formation energy from one lanthanide to the next. The energy above the hull mostly cancels these steps. A frozen 4f shell overstates the lanthanides' contraction. In our r²SCAN tests against measured cells, insulators' volumes were typically 2% too large with Pr or Nd and 1 to 2% too small with Dy to Tm, against 0.5% too large with Y, La or Lu.", "A partly filled 5f shell has several states in r²SCAN, and a calculation can end in one that is up to 0.1 eV per atom above the lowest, with another gap and another ranking of the magnetic orders.", "The moments on protactinium are the spins alone, without the orbital moment, which opposes the spin and is usually as large or larger. The real moments on protactinium, and their order, may be quite different, or they may vanish.", "Protactinium has no stable isotope, so this crystal is radioactive.", "Its gap is called direct or indirect in the zone of the magnetic cell, which is twice as large as the crystal's primitive cell and folds its bands. r²SCAN puts the filled 5f levels of protactinium too high and the empty ones too low, so the real gap may be much wider than r²SCAN's.", "In our tests on compounds of Th, Pa and U, spin–orbit coupling's change in the formation energy was up to 0.08 eV per atom more positive in VASP than in our DFT code.", "Its values with spin–orbit coupling are our DFT code's without it, plus the changes that VASP finds in r²SCAN, since our DFT code can't add it with our PAW files that hold 4f electrons in the core.", "r²SCAN+rVV10 can choose the wrong magnetic order, or give one to a crystal that really has none."], "caution": "Some of these results are doubtful; see the notes after them.", "values": {"formation_energy_eV_per_atom": -2.129, "energy_above_hull_meV_per_atom": 2, "band_gap_eV": 0.42, "gap_is_direct": true, "least_direct_gap_eV": 0.42, "density_g_per_cm3": 4.98, "volume_Å3_per_atom": 30.51, "magnetic_order_without_4f_moments": "antiferromagnetic", "kind_of_order_is_decided_in_this_method": false, "net_moment_without_4f_moments_μB_per_formula_unit": 0.0, "formation_energy_with_spin_orbit_eV_per_atom": -2.117, "band_gap_with_spin_orbit_eV": 0.34, "dimensions_of_bonding": 3, "is_polar": false, "nearest_neighbours_Å": {"Pa–S": 2.74, "Dy–S": 2.75, "Cs–S": 3.49}, "neighbours": {"Cs": "6 S at 3.49 Å", "Dy": "6 S at 2.75 Å [DyS₆ octahedron, angles 86 to 94°]", "Pa": "6 S at 2.74 Å [PaS₆ octahedron, angles 86 to 94°]", "S1": "3 Dy at 2.75 Å and 3 Cs at 3.49 Å", "S2": "1 Pa at 2.74 Å, 2 Dy at 2.75 Å and 2 Cs at 3.49 Å"}, "lowest_mixture_of_other_formulas": [{"formula": "CsDyS2", "space_group": "P6_3/mmc", "share_of_atoms": 0.8, "formation_energy_eV_per_atom": -2.181, "structure_is_from": "the Materials Project"}, {"formula": "PaS2", "space_group": "P-62m", "share_of_atoms": 0.2, "formation_energy_eV_per_atom": -1.935, "structure_is_by_analogy": true}], "energy_above_that_mixture_meV_per_atom": 2}, "structure": {"cell": {"a": 8.064, "c": 24.381}, "sites": [["Cs", "9d", 0.5, 0, 0.5], ["Dy", "9e", 0.5, 0, 0], ["Pa", "3a", 0, 0, 0], ["S", "6c", 0, 0, 0.2733], ["S", "18h", 0.1661, 0.8339, 0.0601]], "relaxed_in": "r²SCAN+rVV10", "before_relaxation": {"source": "a calculated one from the Alexandria database", "space_group": "R-3m", "cell": {"a": 8.142, "c": 24.621}, "sites": [["Cs", "9d", 0.5, 0, 0.5], ["Dy", "9e", 0.5, 0, 0], ["Pa", "3a", 0, 0, 0], ["S", "6c", 0, 0, 0.2736], ["S", "18h", 0.165, 0.835, 0.0592]]}}, "notes_on_the_results": {"notes": ["Through its 6 S, Dy shares edges with 4 Dy and 2 Pa. Through its 6 S, Pa shares edges with 6 Dy. That count leaves out Cs.", "The formation energy is relative to bcc Cs, hcp Dy (taken without spin, though weak 5d moments would lower that metal by about 20 meV per atom in r²SCAN with 4f frozen), tetragonal Pa and orthorhombic S₈.", "The magnetic order is undecided, since the lowest states are too close to rank with confidence. The spins lie 8.1 Å or more apart and hardly couple, so they would be paramagnetic at all but the lowest temperatures.", "The gap depends on the order: in r²SCAN+rVV10 and on the same k-points, another state, with a net moment of 1.0 μB per formula unit, has a gap that is 0.06 eV narrower.", "In VASP's r²SCAN, the gap with spin–orbit coupling is 0.44 eV, against 0.52 eV without it. Spin–orbit coupling changes the gap by at most a third, and on average narrows the direct gaps by under a third of the least one, so the bands are taken not to be inverted by it. Its band edges weren't searched for again with spin–orbit coupling, so its gap with that may be too wide."]}, "run_times": {"relaxation_and_ground_state": ["The learned potential PET-OMat, first guess at the structure, which DFT may not use (15 atoms): 6 s on 4 vCPUs (AMD EPYC).", "Our DFT code, r²SCAN+rVV10 single point, 5 runs (15 atoms): from 11 s (25 k-points, light settings) to 51 s (25 k-points, spin-polarised) on 4 vCPUs (Intel Xeon), summing to 2.2 min.", "Our DFT code, r²SCAN+rVV10 single point, 6 runs (spin-polarised): from 9 s (30 atoms, 16 k-points, light settings) to 77 s (30 atoms, 54 k-points) on 16 vCPUs, summing to 2.6 min.", "Our DFT code, r²SCAN+rVV10 relaxation (15 atoms, 50 k-points, spin-polarised, 5 steps): 18 s on 16 vCPUs (Intel Xeon).", "Our DFT code, r²SCAN+rVV10 single point with band energies, 2 runs (30 atoms, 54 k-points, spin-polarised): 31 s (bands at 10 k-points) and 3.5 min (bands at 74 k-points) on 16 vCPUs."]}}